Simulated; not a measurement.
{"formula": "KCrP2S7", "space_group": "C2", "property": "electric field gradients and quadrupole couplings", "method": {"name": "r²SCAN", "program": "dft", "known_error": "In our tests on 74 crystals, none a known magnet or with a U, 83 quadrupole couplings lay typically 10% from the measured ones, but small ones can be far off, and in four salts with nearly degenerate d orbitals Fe's Mössbauer splittings were mostly 1.6 to 3 times too large."}, "notes": ["The gradients are for atoms at rest. Vzz is the tensor's principal value of largest size. A coupling is the size of eQVzz/h, for the isotope's tabulated quadrupole moment Q (Stone, IAEA, INDC(NDS)-0833, 2021). A site's number counts its element's sites in the structure's order.", "The gradients are those of the magnetic state, whose order, uneven filling of the orbitals or slight distortion can give a site a gradient or an asymmetry that the structure's symmetry forbids. Where it makes a site's atoms differ, the largest is given. An NQR line leaves out the hyperfine field of that order, which would split it.", "The remaining notes are on the crystal's structure and ground state.", "r²SCAN can choose the wrong magnetic order, or give one to a crystal that really has none."], "caution": "The crystal's structure or ground state is in some doubt; see the notes after the results.", "values": {"sites": {"K": {"Vzz_1e21_V_per_m2": 1.33, "asymmetry": 0.62, "Vzz_axis": "along b", "isotope": "39K", "quadrupole_coupling_size_MHz": 1.94, "highest_NQR_line_MHz": 1.03}, "Cr": {"Vzz_1e21_V_per_m2": -0.85, "asymmetry": 0.02, "isotope": "53Cr", "quadrupole_coupling_size_MHz": 3.09, "highest_NQR_line_MHz": 1.54}, "P": {"Vzz_1e21_V_per_m2": 3.18, "asymmetry": 0.26}, "S1": {"Vzz_1e21_V_per_m2": -19.6, "asymmetry": 0.67, "isotope": "33S", "quadrupole_coupling_size_MHz": 33.0, "highest_NQR_line_MHz": 17.7}, "S2": {"Vzz_1e21_V_per_m2": 18.3, "asymmetry": 0.44, "isotope": "33S", "quadrupole_coupling_size_MHz": 30.7, "highest_NQR_line_MHz": 15.8}, "S3": {"Vzz_1e21_V_per_m2": 16.9, "asymmetry": 0.49, "isotope": "33S", "quadrupole_coupling_size_MHz": 28.4, "highest_NQR_line_MHz": 14.8}, "S4": {"Vzz_1e21_V_per_m2": 17.4, "asymmetry": 0.63, "isotope": "33S", "quadrupole_coupling_size_MHz": 29.2, "highest_NQR_line_MHz": 15.5}}}, "structure": {"cell": {"a": 8.581, "b": 9.698, "c": 6.406, "beta": 97.12}, "sites": [["K", "2a", 0, 0, 0], ["Cr", "2b", 0, 0.3949, 0.5], ["P", "4c", 0.2028, 0.7406, 0.5777], ["S", "2b", 0, 0.8685, 0.5], ["S", "4c", 0.1476, 0.5666, 0.7236], ["S", "4c", 0.1629, 0.3664, 0.2215], ["S", "4c", 0.1794, 0.2249, 0.6754]], "relaxed_in": "r²SCAN", "starting_structure": "a measured one from the Crystallography Open Database"}, "ground_state": {"method": "r²SCAN", "program": "dft", "energy_above_hull_meV_per_atom": 0, "magnetic_order": "antiferromagnetic"}, "notes_on_the_results": {"notes": ["The remaining notes are on the crystal's structure and ground state.", "Without a U, the gap in r²SCAN of a compound with moments on an open d shell can be several times too narrow."]}, "run_times": {"this_property": ["r²SCAN single point with electric field gradients (22 atoms, 80 k-points, spin-polarised): 30 s on 16 vCPUs (AMD EPYC)."]}}